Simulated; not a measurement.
{"formula": "Rb5LiO2Te", "space_group": "P4/mmm", "property": "self-trapping of a carrier as a small polaron", "of": {"carrier": "electron"}, "method": {"name": "r²SCAN+rVV10 supercell at one k-point, searched from several distortions in PBEsol, with the carrier's self-interaction avoided by taking its energy from an orbital of the distorted, neutral cell and its forces from a run with a twentieth of it", "program": "VASP 6.6.1, with our DFT code for the permittivities", "known_error": "In 34 cases in oxides and halides, of which only three were free holes, it agreed with measurement on whether a carrier traps itself."}, "notes": ["A starting distortion around a single atom was calculated for Rb, and for no other element.", "Only a few of the crystal's bonds and sites were distorted, so a trap elsewhere isn't ruled out.", "The values leave out spin–orbit coupling.", "The remaining notes are on the crystal's structure and ground state.", "Without spin–orbit coupling, a narrow gap in r²SCAN+rVV10 of a compound of Sb, Te, Hg or Tl can be too wide as well as too narrow."], "values": {"trapping_energy_eV": 0.0}, "structure": {"cell": {"a": 5.541, "c": 9.422}, "sites": [["Rb", "1a", 0, 0, 0], ["Rb", "4i", 0, 0.5, 0.2624], ["Li", "1b", 0, 0, 0.5], ["O", "2g", 0, 0, 0.3127], ["Te", "1c", 0.5, 0.5, 0]], "relaxed_in": "r²SCAN+rVV10", "starting_structure": "a calculated one from the Alexandria database"}, "ground_state": {"method": "r²SCAN+rVV10", "program": "our DFT code", "energy_above_hull_meV_per_atom": 41, "magnetic_order": "none"}, "notes_on_the_results": {"notes": ["The supercell has 54 atoms, and its images lie 12.3 Å apart. In that cell, at one mean-value k-point, away from Γ, VASP relaxed three starting distortions with PBEsol, in which none bound the electron, and then the likeliest of them with r²SCAN+rVV10. In r²SCAN+rVV10, at that k-point, the undistorted cell's lowest empty orbital is 68% on Rb, 21% on O and 11% on Te, counting only what lies within spheres about the atoms, which would miss much of it if it is s-like.", "No self-trapped electron was found. From the likeliest starting structure it spread too far to count as localised in both functionals, even when the forces that it exerts on the atoms were artificially increased. So the trapping energy is given as 0. A large polaron, wider than the cell, isn't ruled out."]}, "run_times": {"this_property": ["Our DFT code, r²SCAN single point, 2 runs (9 atoms): 4 s (36 k-points) and 12 s (128 k-points) on 4 vCPUs.", "Our DFT code, r²SCAN single point with band energies, 2 runs (9 atoms, 36 k-points): 4 s (bands at 13 k-points) and 14 s (bands at 43 k-points) on 4 vCPUs.", "Our DFT code, r²SCAN DFPT Γ-point phonons, permittivity and Born charges with their ground state (9 atoms, 72 k-points, further k-points of its own for the field's response): 58 s on 16 vCPUs (AMD EPYC)."]}}